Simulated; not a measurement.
{"material": "amorphous SiO₂/largely crystalline HfO₂ with an oxide layer of 75% La and 25% Ga", "family": "dipole layers between amorphous silica and largely crystalline hafnia", "design": {"dopant": "La", "codopant": "Ga", "share": 25}, "added_cations_1e14_per_cm2": {"Ga": 1.81, "La": 5.44}, "method": "Learned potentials made this structure. NEP89 quenched the two films, and PET-MAD relaxed them, and then, with every mass set to 25 u, melted the middle of the stack at 5000 K, held it at 3200 K for 4.5 ps, cooled it to 1400 K in 9 ps and then to 100 K, and relaxed it. r²SCAN at 500 eV (PAW, Γ point, dipole correction) then relaxed it for up to 12 steps, towards 0.12 eV/Å. Atoms tagged 0 stayed where the potentials put them, and those tagged 2 moved as one body. The undoped stacks' and crystalline oxides' values were calculated beforehand in the DFT code, with the same PAW files. A threshold shift is the vacuum step of a blank, which is the same stack with a layer of HfO₂, less this stack's.", "check_against_measurements": "This method missed its check: for six elements, differences between mean shifts were 0.32 V off, where 0.25 was allowed and predicting no change gives 0.44. That supports a large change's direction, and not its size. The other quantities are unchecked. No measured shift was compared for Ga.", "limits": "There is no silicon channel, gate metal or fixed charge, and the layer was put at the interface by hand. The potentials have no explicit long-range electrostatics. PET-MAD's energies favour large dipoles more than r²SCAN's do, so it probably exaggerates differences between layers. The slab's free faces can set its gap. The melt's height is fixed by an assumed volume for each oxide, which the added thickness mostly repeats.", "note": "This is one small glass. Its step scatters from glass to glass by 0.6 to 1.2 V, depending on the layer, so only the mean of many is a prediction. A state's shares are as the DFT code divides it among the atoms, and another division would give other shares.", "zero_of_the_shifts": "The blank only adds HfO₂ to HfO₂, which should shift nothing, yet its vacuum step lies 0.26 ± 0.05 V from that of the stack with no layer, for an unknown cause. So the zero of these shifts is unsure by about that much, and those from the blank were mostly more negative than the measured ones.", "threshold_shift_of_all_cells_V": {"mean": -0.557, "standard_error": 0.062, "cells": 128, "mean_from_the_stack_with_no_layer": -0.292}, "r2SCAN": {"vacuum_step_hafnia_less_silica_eV": -0.725, "slab_gap_eV": 4.269, "highest_filled_state_shares": {"O": 0.95, "Si": 0.0, "Hf": 0.04, "La": 0.01, "Ga": 0.0}, "lowest_empty_state_shares": {"O": 0.42, "Si": 0.0, "Hf": 0.54, "La": 0.04, "Ga": 0.0}, "threshold_shift_V": -0.868, "largest_force_left_eV_per_angstrom": 0.099, "dopants": {"Ga": {"effective_coordination_number": 4.0, "oxygen_bond_angstrom": 1.873, "share_of_its_oxygens_on_Si": 0.33, "share_of_its_oxygens_on_Hf": 0.67}, "La": {"effective_coordination_number": 5.38, "oxygen_bond_angstrom": 2.425, "share_of_its_oxygens_on_Si": 0.2, "share_of_its_oxygens_on_Hf": 0.84}}, "Si_O_Si_bridges": 45, "oxygens_on_one_Si": 6, "O_O_bonds": 0}, "structure_from_the_learned_potentials": {"cell_angstrom": [10.5, 10.5, 30.0], "elements": "O O O Si O O Si O O Si Si Si O O Si Si O Si O Si O Si Si Si O O Si O Si O O O Si Si O O Si O O Si O O Si O O O O O O O O O O Si O Si Si O O Si O O O O O O O O Si O O O O O O O Hf Hf Hf Hf Hf Hf O Hf O Hf O O O O Hf O Hf O O O Hf O O Hf O O O O O O Hf Hf O O O O Hf Hf O O O O O O O O O O Hf O O O O O Hf Hf Hf Hf O Hf O Hf O O O O O Hf O O O O La La O O O O O O La O O La Ga La Ga La", "tags": "10010000100000111011110111110010001010000100001011110011000110000111010121122221211111121222112222112211111121212121211121222121221122221212122111111111111111111111", "positions_angstrom": [[3.382, 0.226, 15.008], [1.394, 6.51, 7.754], [8.62, 4.161, 5.497], [0.705, 6.24, 11.194], [8.257, 10.079, 9.036], [5.277, 7.773, 5.968], [3.845, 8.242, 6.536], [9.301, 0.424, 6.935], [5.036, 8.333, 10.511], [4.896, 7.31, 9.247], [1.675, 0.043, 9.122], [8.517, 4.153, 8.624], [9.757, 8.275, 7.668], [2.667, 0.768, 8.085], [8.48, 9.967, 10.625], [7.163, 2.259, 11.266], [5.897, 2.435, 12.255], [6.628, 7.547, 6.822], [4.54, 5.869, 9.929], [4.269, 0.241, 13.66], [4.116, 2.151, 10.302], [7.818, 7.689, 12.494], [4.367, 3.67, 6.539], [4.862, 8.121, 12.126], [9.992, 10.049, 11.138], [0.849, 7.091, 12.528], [8.687, 4.839, 11.475], [2.132, 5.624, 10.769], [2.022, 5.938, 6.371], [6.277, 7.185, 8.389], [7.935, 8.519, 11.094], [3.202, 4.806, 6.405], [3.911, 0.792, 7.074], [8.727, 9.536, 7.586], [6.594, 2.545, 9.779], [3.847, 7.892, 8.14], [0.78, 0.292, 11.832], [3.892, 2.138, 6.116], [4.679, 3.568, 8.129], [0.535, 7.675, 8.474], [0.061, 2.708, 6.665], [8.228, 3.323, 11.878], [7.195, 4.681, 6.167], [7.486, 8.92, 6.754], [1.434, 8.998, 8.718], [0.747, 5.16, 5.654], [0.534, 1.769, 12.355], [3.81, 9.864, 6.294], [0.1, 7.073, 9.929], [7.715, 0.727, 11.397], [6.266, 7.918, 12.92], [3.618, 1.566, 12.868], [7.202, 4.192, 7.705], [10.064, 4.243, 6.316], [8.049, 6.08, 12.311], [3.647, 5.582, 11.269], [5.148, 2.332, 9.057], [7.341, 6.294, 6.106], [0.371, 0.977, 8.921], [4.338, 2.598, 11.839], [1.979, 0.105, 10.717], [2.702, 7.331, 5.782], [9.688, 4.899, 7.767], [8.979, 2.593, 8.741], [5.714, 4.137, 5.689], [10.283, 4.934, 11.539], [3.903, 4.146, 11.997], [8.201, 4.982, 9.949], [9.943, 1.676, 7.789], [3.98, 6.771, 12.326], [5.21, 1.019, 8.07], [4.134, 9.426, 12.73], [9.991, 0.832, 24.503], [9.931, 6.332, 17.333], [4.096, 4.326, 18.277], [1.242, 3.225, 22.488], [2.994, 4.642, 22.969], [1.241, 1.979, 24.075], [8.247, 7.224, 24.079], [3.028, 2.357, 17.553], [6.494, 4.643, 22.968], [8.375, 2.678, 20.32], [2.996, 9.981, 20.903], [9.733, 5.807, 19.29], [2.71, 2.139, 19.561], [1.485, 8.745, 20.316], [4.328, 5.956, 15.548], [8.253, 8.473, 22.496], [3.413, 7.409, 20.33], [1.243, 5.752, 22.688], [9.994, 9.888, 22.982], [1.245, 8.474, 22.495], [1.251, 3.278, 20.33], [10.005, 4.428, 20.879], [9.997, 8.52, 24.458], [2.993, 8.522, 24.451], [8.243, 1.977, 24.073], [2.991, 3.275, 24.444], [2.617, 6.912, 17.496], [5.45, 0.49, 16.291], [9.992, 3.273, 24.449], [4.742, 0.504, 22.685], [10.138, 9.595, 20.864], [4.809, 2.483, 16.308], [6.295, 2.861, 19.919], [8.022, 0.777, 19.743], [5.626, 7.067, 16.656], [6.206, 4.667, 18.98], [4.745, 5.756, 22.68], [8.486, 7.164, 19.876], [6.49, 3.273, 24.439], [7.358, 0.695, 16.473], [2.991, 9.89, 22.978], [8.348, 9.186, 20.074], [2.998, 6.079, 24.497], [6.252, 5.546, 20.821], [8.245, 0.5, 22.689], [10.221, 2.146, 19.635], [0.623, 7.722, 15.343], [1.586, 1.192, 16.873], [2.992, 0.834, 24.5], [1.229, 4.481, 18.629], [1.24, 0.502, 22.69], [4.74, 3.23, 22.485], [6.492, 9.891, 22.977], [6.339, 9.225, 20.703], [6.494, 6.08, 24.496], [5.502, 6.83, 18.712], [8.248, 3.225, 22.487], [8.245, 5.753, 22.685], [9.2, 8.056, 16.499], [5.354, 7.372, 20.693], [4.741, 1.98, 24.069], [4.746, 7.226, 24.075], [9.993, 6.078, 24.501], [9.994, 4.64, 22.973], [6.326, 5.011, 16.978], [1.244, 7.225, 24.08], [9.781, 2.008, 15.32], [6.496, 8.522, 24.449], [2.802, 4.608, 20.86], [4.744, 8.478, 22.493], [6.49, 0.833, 24.498], [2.754, 5.827, 19.222], [1.177, 9.474, 18.531], [7.401, 7.553, 15.984], [9.744, 9.837, 15.731], [8.245, 4.252, 18.992], [4.708, 1.05, 20.209], [2.454, 9.26, 16.743], [8.842, 8.383, 13.549], [4.924, 8.969, 16.543], [8.816, 9.136, 18.133], [4.201, 0.663, 17.948], [0.947, 6.814, 19.848], [1.021, 9.96, 13.244], [1.427, 5.663, 16.122], [2.519, 3.622, 15.952], [5.785, 0.415, 14.213], [8.385, 0.574, 14.366], [4.673, 4.328, 16.311], [9.731, 0.841, 17.594], [0.242, 8.355, 13.657], [1.394, 1.914, 14.521]]}, "structure_after_r2SCAN": {"cell_angstrom": [10.5, 10.5, 30.0], "elements": "O O O Si O O Si O O Si Si Si O O Si Si O Si O Si O Si Si Si O O Si O Si O O O Si Si O O Si O O Si O O Si O O O O O O O O O O Si O Si Si O O Si O O O O O O O O Si O O O O O O O Hf Hf Hf Hf Hf Hf O Hf O Hf O O O O Hf O Hf O O O Hf O O Hf O O O O O O Hf Hf O O O O Hf Hf O O O O O O O O O O Hf O O O O O Hf Hf Hf Hf O Hf O Hf O O O O O Hf O O O O La La O O O O O O La O O La Ga La Ga La", "tags": "10010000100000111011110111110010001010000100001011110011000110000111010121122221211111121222112222112211111121212121211121222121221122221212122111111111111111111111", "positions_angstrom": [[3.21, 0.18, 14.983], [1.394, 6.51, 7.754], [8.62, 4.161, 5.497], [0.663, 6.277, 11.21], [8.257, 10.079, 9.036], [5.277, 7.773, 5.968], [3.845, 8.242, 6.536], [9.301, 0.424, 6.935], [4.998, 8.343, 10.5], [4.896, 7.31, 9.247], [1.675, 0.043, 9.122], [8.517, 4.153, 8.624], [9.757, 8.275, 7.668], [2.667, 0.768, 8.085], [8.447, 9.958, 10.626], [7.135, 2.259, 11.279], [5.855, 2.385, 12.254], [6.628, 7.547, 6.822], [4.498, 5.877, 9.916], [4.117, 0.229, 13.648], [4.105, 2.137, 10.288], [7.71, 7.71, 12.471], [4.367, 3.67, 6.539], [4.774, 8.143, 12.108], [9.967, 9.988, 11.108], [0.816, 7.201, 12.483], [8.613, 4.876, 11.485], [2.074, 5.605, 10.804], [2.022, 5.938, 6.371], [6.277, 7.185, 8.389], [7.848, 8.527, 11.067], [3.202, 4.806, 6.405], [3.911, 0.792, 7.074], [8.727, 9.536, 7.586], [6.587, 2.55, 9.784], [3.847, 7.892, 8.14], [0.72, 0.266, 11.824], [3.892, 2.138, 6.116], [4.679, 3.568, 8.129], [0.535, 7.675, 8.474], [0.061, 2.708, 6.665], [8.163, 3.358, 11.889], [7.195, 4.681, 6.167], [7.486, 8.92, 6.754], [1.434, 8.998, 8.718], [0.747, 5.16, 5.654], [0.439, 1.745, 12.322], [3.81, 9.864, 6.294], [0.074, 7.057, 9.905], [7.714, 0.734, 11.405], [6.173, 7.98, 12.916], [3.531, 1.581, 12.859], [7.202, 4.192, 7.705], [10.064, 4.243, 6.316], [7.905, 6.098, 12.286], [3.606, 5.58, 11.257], [5.148, 2.332, 9.057], [7.341, 6.294, 6.106], [0.371, 0.977, 8.921], [4.299, 2.583, 11.834], [1.945, 0.097, 10.724], [2.702, 7.331, 5.782], [9.688, 4.899, 7.767], [8.979, 2.593, 8.741], [5.714, 4.137, 5.689], [10.202, 5.014, 11.612], [3.9, 4.143, 11.963], [8.192, 4.989, 9.937], [9.943, 1.676, 7.789], [3.93, 6.773, 12.308], [5.21, 1.019, 8.07], [4.007, 9.437, 12.683], [9.718, 0.691, 24.521], [9.655, 6.276, 17.374], [3.845, 4.266, 18.284], [0.969, 3.084, 22.505], [2.721, 4.502, 22.986], [0.969, 1.839, 24.093], [7.975, 7.084, 24.096], [2.828, 2.283, 17.586], [6.221, 4.503, 22.986], [8.111, 2.615, 20.324], [2.73, 9.87, 20.919], [9.449, 5.74, 19.322], [2.469, 2.054, 19.577], [1.21, 8.649, 20.327], [4.125, 5.922, 15.561], [7.98, 8.333, 22.513], [3.175, 7.309, 20.318], [0.97, 5.612, 22.706], [9.722, 9.748, 22.999], [0.972, 8.333, 22.513], [0.991, 3.183, 20.339], [9.728, 4.318, 20.893], [9.725, 8.38, 24.475], [2.72, 8.382, 24.469], [7.97, 1.837, 24.091], [2.718, 3.134, 24.461], [2.358, 6.826, 17.524], [5.246, 0.429, 16.303], [9.719, 3.133, 24.466], [4.47, 0.363, 22.702], [9.874, 9.489, 20.874], [4.614, 2.428, 16.346], [6.046, 2.796, 19.93], [7.777, 0.711, 19.763], [5.444, 7.005, 16.644], [5.954, 4.605, 18.983], [4.472, 5.616, 22.698], [8.207, 7.106, 19.873], [6.218, 3.133, 24.457], [7.153, 0.627, 16.48], [2.718, 9.75, 22.995], [8.083, 9.14, 20.073], [2.725, 5.939, 24.514], [5.968, 5.468, 20.825], [7.972, 0.36, 22.707], [9.96, 2.086, 19.608], [0.437, 7.643, 15.352], [1.397, 1.12, 16.876], [2.72, 0.693, 24.517], [0.967, 4.386, 18.634], [0.968, 0.361, 22.708], [4.468, 3.09, 22.502], [6.22, 9.751, 22.994], [6.075, 9.172, 20.73], [6.222, 5.94, 24.513], [5.324, 6.805, 18.698], [7.976, 3.084, 22.505], [7.973, 5.613, 22.702], [8.995, 8.013, 16.519], [5.11, 7.304, 20.678], [4.469, 1.839, 24.087], [4.473, 7.086, 24.092], [9.721, 5.938, 24.518], [9.722, 4.499, 22.99], [6.094, 4.946, 16.982], [0.972, 7.085, 24.097], [9.594, 1.973, 15.314], [6.223, 8.382, 24.466], [2.52, 4.508, 20.874], [4.471, 8.338, 22.51], [6.218, 0.693, 24.515], [2.48, 5.735, 19.244], [0.935, 9.368, 18.531], [7.219, 7.5, 15.952], [9.576, 9.776, 15.721], [7.984, 4.201, 19.002], [4.46, 0.955, 20.255], [2.246, 9.165, 16.752], [8.741, 8.392, 13.515], [4.724, 8.906, 16.53], [8.571, 9.092, 18.137], [3.987, 0.588, 17.966], [0.681, 6.716, 19.87], [0.928, 9.958, 13.255], [1.133, 5.542, 16.189], [2.324, 3.56, 15.951], [5.62, 0.396, 14.227], [8.181, 0.547, 14.382], [4.443, 4.276, 16.292], [9.528, 0.786, 17.604], [0.127, 8.357, 13.686], [1.22, 1.836, 14.542]]}, "run_times": ["melt and quench of 2 cells with the learned potential PET-MAD, 64 runs (164 atoms): 2,234 to 7,259 s each on 4 vCPUs (AMD EPYC, Intel Xeon).", "r²SCAN relaxation, 128 runs (164 atoms): 120 to 1,363 s each on 16 vCPUs (AMD EPYC, Intel Xeon).", "HSE06 single point, 4 runs (164 atoms): 431 to 812 s each on 16 vCPUs (AMD EPYC, Intel Xeon)."]}